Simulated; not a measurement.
{"formula": "Hf6TiSb2", "space_group": "P-62m", "property": "orbital make-up of the electronic states", "method": {"name": "r²SCAN, with Löwdin's projections of the states", "program": "our DFT code", "known_error": "In our tests on 61 crystals, our DFT code and VASP agreed within 0.05 eV on a centre and 1 point on a share nine times in ten, but another choice of orbitals often changes a share by 10 to 60% of itself, and typically moves a centre by 0.1 eV, or by 0.3 for an early metal's d and 0.7 for a metal's p."}, "notes": ["Our DFT code projects the states on free atoms' orbitals, made orthogonal by Löwdin's method, and our own script averages over energy, so counts and shares are approximate.", "A shell's centre is the mean energy of the middle 80% of its filled states, over all its element's atoms, and its marks are the means around their 10% and 90% points. Its count includes its share of the bonds, so a formally empty shell has one too.", "Energies are from the Fermi level, and states are counted down to −17 eV. A shell may have gaps between its marks, so its centre is a mean and needn't be a level. Weight in a distant band can pull a mark far out, and the centre too.", "Densities of states are of both spins, and are converged to about 5%, except beside narrow peaks and in dips. Those at the Fermi level are averaged over about 0.1 eV, so beside a steep edge they take in its tail.", "The rest of the states lies in shells that aren't named, such as most elements' outer s, or in no orbital, as between the atoms. Most metals' empty p shells aren't projected on, so their neighbours' counts and shares take in part of that weight.", "These states are calculated without spin–orbit coupling, which would split Hf 5d and Sb 5p."], "structure": {"cell": {"a": 7.623, "c": 3.861}, "sites": [["Hf", "3f", 0.3972, 0, 0], ["Hf", "3g", 0.7564, 0, 0.5], ["Ti", "1a", 0, 0, 0], ["Sb", "2d", "1/3", "2/3", 0.5]], "relaxed_in": "r²SCAN", "starting_structure": "a calculated one from the Alexandria database"}, "values": {"filled_shells": {"Hf 5d": {"electrons_per_atom": 3.1, "centre_eV": -2.01, "lower_mark_eV": -5.1, "upper_mark_eV": -0.6}, "Ti 3d": {"electrons_per_atom": 3.0, "centre_eV": -1.62, "lower_mark_eV": -2.6, "upper_mark_eV": -0.6}, "Sb 5s": {"electrons_per_atom": 1.4, "centre_eV": -10.74, "lower_mark_eV": -11.4, "upper_mark_eV": -7.9}, "Sb 5p": {"electrons_per_atom": 3.7, "centre_eV": -4.07, "lower_mark_eV": -5.9, "upper_mark_eV": -1.8}}, "states_at_the_fermi_level_per_eV_per_atom": 0.34, "mean_states_per_eV_per_atom_in_ranges_from_the_fermi_level": {"−1.5 to 0 eV": 0.73, "−0.3 to 0 eV": 0.4, "0 to 0.3 eV": 0.9, "0 to 1.5 eV": 0.84}, "shares_at_the_fermi_level_percent": {"Hf 5d": 74, "Ti 3d": 17, "Sb 5p": 3, "the rest": 6}, "states_at_the_fermi_level_per_eV_per_atom_of_its_element": {"Hf 5d": 0.37, "Ti 3d": 0.51, "Sb 5s": 0.004, "Sb 5p": 0.039}}, "ground_state": {"method": "r²SCAN", "program": "our DFT code", "energy_above_hull_meV_per_atom": 42, "magnetic_order": "none"}, "notes_on_the_results": {"notes": ["Within 1.5 eV of the Fermi level the density of states, per eV and atom and averaged over about 0.1 eV, is highest (1.23) at −1.05 eV. It stays above half of that from −2.43 to −0.83 eV, which reaches beyond those 1.5 eV. Within 1.5 eV of the Fermi level it is lowest (0.28) at −0.05 eV."]}, "run_times": {"this_property": ["Our DFT code, r²SCAN single point with density of states (9 atoms, 324 k-points, 1,700-point k-mesh for the density of states): 30 s on 16 vCPUs (AMD EPYC)."]}}